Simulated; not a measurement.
{"formula": "Sr2Ir4AlGe3", "space_group": "P-4m2", "property": "relaxed structure and formation energy", "method": {"name": "r²SCAN", "program": "our DFT code", "known_error": "On alloys and other crystals with few anions or none in our tests, it missed measured formation enthalpies by 0.05 eV per atom and volumes by 1.5% on average. Its competing phases and elements may have used any of our builds. Put on one zero, their energies agreed within 0.13 meV per atom in nine of ten, but about one magnetic run in fifty ended in another state."}, "notes": ["A learned potential took the relaxation's first steps, and DFT finished it. No distortion of lower symmetry was looked for, except any that an order of spins or orbitals brings, so the crystal may be unstable against one.", "The values with spin–orbit coupling rest on a further run, with no atom moved. All the others leave it out. In our tests on six compounds, our DFT code and VASP differed by 0.01 eV per atom on average in the coupling's effect on the formation energy.", "The hull is built from a list of measured and predicted phases of these elements, in the same method. Most of those were relaxed by a learned potential and then loosely by DFT, which in a few left the potential's cell as it was.", "In our tests the cohesive energies of 22 transition metals missed by 0.4 eV per atom on average, and a compound carries its elements' errors in proportion.", "The states at the Fermi level are averaged over about 0.1 eV.", "A label such as Ir1 counts that element's sites, in the structure's order.", "The formation energy is relative to fcc Sr (ferromagnetic in r²SCAN, unlike the real metal; the moments lower that metal by about 8 meV per Sr atom), fcc Ir, fcc Al and diamond Ge.", "Our list of phases has no other structure of this formula, so none was compared."], "structure": {"cell": {"a": 4.226, "c": 10.482}, "sites": [["Sr", "2g", 0, 0.5, 0.2481], ["Ir", "1a", 0, 0, 0], ["Ir", "1b", 0.5, 0.5, 0], ["Ir", "2g", 0, 0.5, 0.6301], ["Al", "1c", 0.5, 0.5, 0.5], ["Ge", "1d", 0, 0, 0.5], ["Ge", "2g", 0, 0.5, 0.8748]], "relaxed_in": "r²SCAN", "before_relaxation": {"source": "a calculated one from the Alexandria database", "space_group": "P-4m2", "cell": {"a": 4.267, "c": 10.542}, "sites": [["Sr", "2g", 0, 0.5, 0.248], ["Ir", "1a", 0, 0, 0], ["Ir", "1b", 0.5, 0.5, 0], ["Ir", "2g", 0, 0.5, 0.63], ["Al", "1c", 0.5, 0.5, 0.5], ["Ge", "1d", 0, 0, 0.5], ["Ge", "2g", 0, 0.5, 0.8739]]}}, "values": {"formation_energy_eV_per_atom": -0.719, "energy_above_hull_meV_per_atom": 57, "cohesive_energy_eV_per_atom": 5.45, "band_gap_eV": 0.0, "states_at_fermi_level_per_eV_per_atom": 0.38, "unenhanced_sommerfeld_coefficient_mJ_per_K2_per_mol_of_atoms": 0.91, "density_g_per_cm3": 10.54, "volume_Å3_per_atom": 18.72, "magnetic_order": "none", "formation_energy_with_spin_orbit_eV_per_atom": -0.697, "band_gap_with_spin_orbit_eV": 0.0, "states_at_fermi_level_with_spin_orbit_per_eV_per_atom": 0.4, "dimensions_of_bonding": 3, "is_polar": false, "nearest_neighbours_Å": {"Ir–Ge": 2.49, "Ir–Al": 2.51, "Sr–Ir": 3.25}, "neighbours": {"Sr": "8 Ir (4 at 3.25 and 4 at 3.35 Å), 6 Ge (4 at 3.25 and 2 at 3.38 Å) and 2 Al at 3.38 Å [1 more Ge at 3.91 Å]", "Ir1 and Ir2": "4 Ge at 2.49 Å, 4 Ir at 2.99 Å and 4 Sr at 3.35 Å", "Ir3": "2 Al at 2.51 Å, 3 Ge (2 at 2.51 and 1 at 2.57 Å) and 4 Sr at 3.25 Å", "Al": "4 Ir at 2.51 Å, 4 Ge at 2.99 Å and 4 Sr at 3.38 Å [distorted cuboctahedron]", "Ge1": "4 Ir at 2.51 Å, 4 Al at 2.99 Å and 4 Sr at 3.38 Å [distorted cuboctahedron]", "Ge2": "5 Ir (4 at 2.49 and 1 at 2.57 Å) and 4 Sr at 3.25 Å"}, "shortest_distances_of_other_pairs_Å": {"Ge–Ge": 3.98}, "lowest_mixture_of_other_formulas": [{"formula": "Sr3Ir4Ge4", "space_group": "I-43m", "share_of_atoms": 0.55, "formation_energy_eV_per_atom": -0.707, "structure_is_by_analogy": true}, {"formula": "SrIr2Ge2", "space_group": "I4/mmm", "share_of_atoms": 0.25, "formation_energy_eV_per_atom": -0.721, "structure_is_from": "the Materials Project"}, {"formula": "IrAl", "space_group": "Pm-3m", "share_of_atoms": 0.2, "formation_energy_eV_per_atom": -1.037, "structure_is_from": "the Materials Project"}], "energy_above_that_mixture_meV_per_atom": 57}, "notes_on_the_results": {"notes": ["No lower state came from starting with parallel or opposed spins."]}, "run_times": {"relaxation_and_ground_state": ["The learned potential PET-MAD, first guess at the structure, which DFT may not use (10 atoms): 17 s on 4 vCPUs (AMD EPYC).", "Our DFT code, r²SCAN single point, 8 runs (10 atoms): from 18 s (196 k-points, light settings) to 47 s (486 k-points) on 4 vCPUs (Intel Xeon), summing to 4.2 min.", "Our DFT code, r²SCAN single point, 4 runs (20 atoms, spin-polarised, light settings): from 31 s (98 k-points) to 61 s (108 k-points) on 16 vCPUs (Intel Xeon), summing to 2.7 min.", "Our DFT code, r²SCAN relaxation (10 atoms, 196 k-points, 6 steps): 50 s on 4 vCPUs (Intel Xeon).", "Our DFT code, r²SCAN single point with band energies (10 atoms, 256 k-points, bands at 126 k-points): 9 s on 16 vCPUs (AMD EPYC).", "Our DFT code, r²SCAN single point with density of states (10 atoms, 147 k-points, 1,176-point k-mesh for the density of states): 49 s on 4 vCPUs (Intel Xeon).", "Our DFT code, r²SCAN+SOC single point with density of states (10 atoms, 147 k-points, 1,176-point k-mesh for the density of states): 34 s on 16 vCPUs (Intel Xeon).", "Together these used 79 vCPU-minutes."]}}